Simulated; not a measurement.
{"formula": "AgIrO4", "space_group": "P-1", "property": "plasma frequency and Fermi velocity", "method": {"name": "r²SCAN", "program": "The DFT code and BoltzTraP2 26.3.1", "known_error": "In our tests on 28 metals, its plasma frequencies missed the measured ones by 13% in the median and were mostly too high, most of all in the magnets Fe and FeSn, at 1.7 and 2.6 times the measured."}, "notes": ["BoltzTraP2 interpolated the bands from 5501 irreducible k-points. The sums over the Fermi surface are at 300 K, without spin–orbit coupling. The plasma frequency is Drude's, unscreened. All electrons are taken to have one mean free path λ, which isn't calculated. Correlations that make electrons heavier are left out.", "These are the figures of the magnetic order that is given, and can change much with that order.", "The remaining notes are on the crystal's structure and ground state.", "Without a U, r²SCAN can turn an insulating oxide or halide with moments into a metal.", "The magnetic orders were compared without spin–orbit coupling, which is strong on Ir, and can change which is lowest.", "r²SCAN can give a metal moments that are too large, or that the real one lacks, and can choose the wrong order."], "caution": "Some of these results are doubtful; see the notes after them.", "values": {"plasma_frequency_eV": 0.99, "rms_fermi_velocity_1e5_m_per_s": 1.38, "resistivity_times_mean_free_path_1e-16_ohm_m2": 76.8, "lowest_plasma_frequency_eV": 0.7, "highest_plasma_frequency_eV": 1.22, "resistivity_times_mean_free_path_along_best_axis_1e-16_ohm_m2": 52.0, "resistivity_times_mean_free_path_along_worst_axis_1e-16_ohm_m2": 131}, "structure": {"cell": {"a": 4.844, "b": 5.123, "c": 5.963, "alpha": 89.59, "beta": 85.13, "gamma": 84.98}, "sites": [["Ag", "2i", 0.0193, 0.2375, 0.1753], ["Ir", "2i", 0.4897, 0.2516, 0.6495], ["O", "2i", 0.2288, 0.4046, 0.8651], ["O", "2i", 0.2805, 0.955, 0.5979], ["O", "2i", 0.2864, 0.8916, 0.1432], ["O", "2i", 0.2991, 0.452, 0.4099]], "relaxed_in": "r²SCAN", "starting_structure": "a calculated one from the Open Quantum Materials Database"}, "ground_state": {"method": "r²SCAN", "program": "dft", "energy_above_hull_meV_per_atom": 58, "magnetic_order": "antiferromagnetic"}, "notes_on_the_results": {"notes": ["The plasma frequency is 1.22 eV at 22° from [11−1], 0.97 at 27° from [1−10] and 0.70 at 17° from [111], with a root mean square of 0.99. On their own k-mesh, these sums have 0.24 states per eV and atom at the Fermi level.", "The resistivity times λ is 52.0 × 10⁻¹⁶ Ω m² at 16° from [11−1], 81.8 at 23° from [1−10] and 131 at 17° from [101], with a harmonic mean of 76.8.", "In this method it has few carriers, whose number rests on a slight overlap of the bands, so these figures are only rough."]}, "run_times": {"this_property": ["r²SCAN single point with band energies, 16 runs (12 atoms, 600 k-points, spin-polarised): from 60 s (bands at 253 k-points) to 1.9 min (bands at 687 k-points) on 16 vCPUs (AMD EPYC), summing to 22 min.", "BoltzTraP2, band interpolation and Boltzmann transport, 3 runs (12 atoms, 10 bands): from 5 s (253 irreducible k-points) to 15 s (2,003 irreducible k-points) on 4 vCPUs (AMD EPYC), summing to 25 s.", "BoltzTraP2, band interpolation and Boltzmann transport (12 atoms, 10 bands, 5,501 irreducible k-points): 61 s on 32 vCPUs (AMD EPYC).", "Together these used 6.5 vCPU-hours."]}}